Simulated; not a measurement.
{"formula": "Sm(SeO3)Cl", "space_group": "Pnma", "property": "point defect", "of": {"defect": "Cl vacancy"}, "method": {"name": "DD-RSH-CAM supercell at one k-point, with the atoms held where r²SCAN left them after a search in PBEsol, and corrected for its size", "program": "VASP 6.6.1, with our DFT code for the band gap and the permittivities, and pydefect 0.10.1 for the correction", "known_error": "Seven anion vacancies' levels were 0.2 eV from measured ones on average."}, "notes": ["Charges from +1 to −1 were calculated, in a supercell of 48 atoms whose images lie 10.2 Å apart. There, at one mean-value k-point, away from Γ, VASP relaxed seven defect structures with PBEsol, and then, with r²SCAN, the best at each charge that the defect held. A relaxation stops, often at its first step in the second functional, once it is predicted to gain under 4 meV more in the first or 8 meV in the second, and that gain is counted. One that runs out of steps may have up to 50 meV left. The size correction (after Kumagai and Oba) uses a static permittivity of 7.7 to 9.0 by axis.", "Only the nearest neighbours are listed, so longer bonds may be left out.", "In our tests on nine oxides of Zn, Cd or main-group metals, DD-RSH-CAM's gap was always wider than the measured one, by 0.7 eV on average. So this gap may be too wide, and levels may lie nearer one edge or both than is given.", "The remaining notes are on the crystal's structure and ground state.", "Sm is calculated as trivalent, with its 4f electrons held in the core, so their moment and levels are left out. Its PAW file is pslibrary's, regenerated with an added f projector that was set by agreement with VASP.", "Sm's empty 4f level may really lie below the conduction band, and narrow the gap.", "The gap in r²SCAN is usually too narrow, unless a real 4f level lies inside it."], "caution": "Some of these results are doubtful; see the notes after them.", "values": {"host_band_gap_eV": 7.94, "stable_charges": null, "transition_levels": [{"charges": "+1/-1", "above_valence_band_eV": null, "below_conduction_band_eV": null}]}, "structure": {"cell": {"a": 7.38, "b": 7.104, "c": 8.974}, "sites": [["Sm", "4c", 0.1087, 0.25, 0.0382], ["Se", "4c", 0.213, 0.25, 0.6308], ["Cl", "4c", 0.4438, 0.25, 0.1823], ["O", "4c", 0.2519, 0.25, 0.8145], ["O", "8d", 0.143, 0.5754, 0.0688]], "relaxed_in": "r²SCAN", "starting_structure": "a calculated one from the Materials Project"}, "ground_state": {"method": "r²SCAN", "program": "our DFT code", "energy_above_hull_meV_per_atom": 0, "magnetic_order_without_4f_moments": "none"}, "notes_on_the_results": {"notes": ["VASP then ran DD-RSH-CAM on four of the defect's structures and on the perfect cell, with the atoms held. Those are the states that were stable in r²SCAN or might become so, and the hybrid hasn't tested any other charge. The valence-band top is the perfect cell's highest level, moved by r²SCAN's step from its k-point to the true top, and the gap of 7.9 eV is DD-RSH-CAM's by our DFT code. The 4f electrons of Sm are held in the core, so any band edge, level or trapping that they would bring is left out. DD-RSH-CAM's share of exact exchange falls from 100% at short range to 32% at long range, which is the inverse of the crystal's electronic permittivity, and is half way between at 0.4 Å.", "The study in r²SCAN has these doubts. At a charge of −1, but for the move of the conduction-band bottom to HSE06's, electrons are bound hardly more deeply than in the perfect crystal, if at all, and may lie on the host. So that charge isn't counted. Whether a charge more negative than +1 is stable isn't known, since that turns on an energy that this method can't give. The hybrid ran only on its structures, so a level beside a charge of −1 isn't settled here either.", "As the Fermi level rises through the gap, the defect's charge seems to go from +1 to −1. (+1/−1) isn't settled, and came out 5.13 eV above the valence-band top and 2.81 eV below the conduction-band bottom. It takes more than one electron at once (negative U), and there the charge 0 lies 0.52 eV higher.", "Counting from the valence-band top, the study from r²SCAN's energies, in HSE06's gap of 6.0 eV, has (+1/−1) at 3.95 eV. That puts (+1/−1) 2.09 eV below HSE06's conduction-band bottom. Not all of that study's levels are settled.", "At a charge of +1, its 2 nearest Sm (at first 2.79 Å away) move about 0.15 Å outwards, and its 2 nearest O (at first 3.36 Å away) move about 0.1 Å inwards. At a charge of −1, one Se atom nearby moves 1.3 Å towards the site, and then has 2 O at 1.74 to 1.78 Å.", "At a charge of −1, DD-RSH-CAM leaves a force of 2.4 eV/Å, net of any in the perfect cell, on an atom, so that state might gain up to some tenths of an eV by relaxing."]}, "run_times": {"this_property": ["Our DFT code, r²SCAN DFPT permittivity and Born charges with their ground state (24 atoms, 24 k-points, 32-point k-mesh for the field's response in a reduced basis): 3.5 min on 16 vCPUs (AMD EPYC).", "Our DFT code, RPA@r²SCAN dielectric matrix at one q-point with its ground state (24 atoms, 2 k-points, 1,963 empty bands, 150 eV screening cutoff): 1.8 min on 16 vCPUs (Intel Xeon).", "Our DFT code, DD-RSH-CAM single point (24 atoms, 3×3×3 k-mesh): 5.8 min on 16 vCPUs (Intel Xeon).", "Our DFT code, DD-RSH-CAM's screened stand-in single point with band energies (24 atoms, 3×3×3 k-mesh, bands at 3 k-points): 6.0 min on 16 vCPUs (Intel Xeon).", "Our DFT code, r²SCAN single point (24 atoms, 24 k-points): 25 s on 4 vCPUs (Intel Xeon).", "Our DFT code, HSE06 single point with band energies (24 atoms, 3×3×3 k-mesh, bands at 3 k-points): 4.9 min on 16 vCPUs (Intel Xeon).", "Our DFT code, r²SCAN single point with band energies (24 atoms, 54 k-points, bands at 4 k-points): 47 s on 4 vCPUs (Intel Xeon).", "Our DFT code, r²SCAN DFPT Γ-point phonons, permittivity and Born charges with their ground state (24 atoms, 24 k-points, 32-point k-mesh for the field's response in a reduced basis): 9.6 min on 16 vCPUs (AMD EPYC).", "pydefect, finite-size charge corrections, 13 runs: 2 to 4 s each on 4 vCPUs, summing to 33 s.", "Its runs, timed or not, include those on the perfect crystal, and the semilocal search for the defect's structures."]}}